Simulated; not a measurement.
{"title": "HF breaking its H–F bond, on bare Nb(110)", "sort": "an etchant's dissociation", "process": "chemical etching, by neutral molecules or atoms in a vacuum, with no ions, light or solvent", "equation": "the surface + HF(g) → F (on 3 Nb) + H (on 3 Nb)", "notation": "A star marks an atom that is bound to the rest of the solid, a dot a dangling bond, and (g) one molecule or atom in the gas.", "surface": "bare Nb(110).", "molecules": ["HF, hydrogen fluoride"], "series": [{"series": "A molecule breaks one of its bonds on a bare surface (the surface: bare Nb(110))", "what_changes": "the etchant", "here": "HF"}, {"series": "A molecule breaks one of its bonds on a bare surface (the etchant: HF)", "what_changes": "the surface and its site", "here": "bare Nb(110)"}], "method": {"slab": "The slab was cut from the bulk crystal, with 4 atomic layers. The lowest 2 are held at the bulk's places. For this record DFT relaxed all but the 32 held atoms of the slab's 64 (Nb₆₄), in a periodic cell of 11.41 by 11.41 Å at 109° (1.23 nm²) that is 22.5 Å high.", "dft": "Plane-wave PAW DFT, with a cutoff of 570 eV (around which the plane waves fade out), a 3×3 mesh of k-points centred on Γ, Gaussian smearing of 0.2 eV and a dipole correction. Each gas is one molecule in a box, at the same cutoff. Structures were converged on r²SCAN+rVV10's own forces, to 0.03 eV/Å unless a doubt says otherwise, by our optimiser, in which a learned potential only chooses the next point. Each energy is then a single point with a search for lower electronic states, magnetic ones included. The values in rev-vdW-DF2 and RPBE are such single points on r²SCAN+rVV10's structures, and not those methods' own minima or saddles. RPBE has no dispersion term, so can put a state that dispersion binds, as it does a large adsorbed molecule, far too high.", "search": "Paths were searched with the potential PET-MAD (PET-MAD-S 1.6, learned from r²SCAN without spin), with D3(BJ) added. From 2 choices of reacting atoms it relaxed 112 poses with the bonds half made, tried to climb from 16 of them to saddles, and drove the bonds from 10 other starts, and found 12 paths, repeats included. One of the lowest paths was then tried in DFT. A lower path, or another reaction altogether, may exist. Any barrier between the gas and the path's start wasn't searched for in DFT. Beside those counts, a second search from 40 new starts, with another learned potential, offered DFT no further path. The lowest product was sought from poses of the whole gas, and then by 385 relaxations in another learned potential, with the fragments set down at random sites or as in like cases' products. DFT relaxed 2 of the forms that those searches gave. The times that are listed leave out those searches' runs on the potentials.", "zero_point_terms": "They are harmonic, from the vibrations of 4 atoms at and around the reacting bonds, with all the others held."}, "known_errors": ["This sort of step hasn't been checked against measurements. Where 17 saddles from the same search were set against experiments, mostly for small molecules on silicon and metals, r²SCAN+rVV10's energy from the gas was off by 0.38 eV on average (70% of their mean size), and too low in 16. In a related check of 14 measured bonds of H, O, Cl and I atoms to metals, r²SCAN+rVV10 overbound by a mean 12% (28% in the four with a halogen), where RPBE erred by 5%.", "In a random 44 steps with a whole barrier, a harder search from another seed moved that by a mean 0.04 eV (3%), and lowered no highest saddle by over 0.05 eV, but in two it found only a barrier 0.3 or 0.5 eV (5 or 48%) higher. Of eight with a partial or stray path, it lowered one by 1.05 eV (75% of those barriers' mean). Of 11 with no barrier, it gave a saddle in one. ", "Energies are electronic ones, extrapolated to no smearing, with no zero-point, thermal or entropy terms and no spin–orbit coupling. They hold for this slab and coverage, and the slab's size wasn't varied for this case."], "doubts": ["Some of these results are doubtful; see the notes after them."], "reacting_bonds": {"mechanism_searched": "One H–F bond parts. The halves were drawn towards open atoms of the surface, but are free to end anywhere, or to part further.", "site_and_mechanism": "with F drawn to Nb and H to Nb", "bonds_to_break": ["F65–H66"], "pairs_that_the_search_drew_together": ["Nb49–F65", "Nb54–H66"]}, "outcome": "No barrier was found along this path. DFT followed it downhill to the reacted state. It starts 0.15 eV below the reactants apart, with the gas's nearest atom 3.5 Å from one of the surface's. The gas can also stay whole, as the adsorbed complex, and the barrier from that is unknown. The lowest product found is another form of F (on 3 Nb) + H (on 3 Nb).", "values": [{"quantity": "barrier from the path's start to its end", "definition": "No saddle was found, in r²SCAN+rVV10. The other methods didn't test that.", "eV": {"r²SCAN+rVV10": 0.0}}, {"quantity": "adsorption energy", "definition": "The energy of the adsorbed complex less that of the reactants apart. It's negative where the gas binds, before it reacts. Only places near the reacting sites were searched.", "eV": {"r²SCAN+rVV10": -0.42, "rev-vdW-DF2": -0.32, "RPBE": -0.06}, "agreement": "The slab's 2 methods with dispersion agree on the sign, and span 0.10 eV, or 24% of r²SCAN+rVV10's value. RPBE, without dispersion, has the same sign as r²SCAN+rVV10.", "zero_point_term_to_add_eV": {"r²SCAN+rVV10": 0.0}}, {"quantity": "reaction energy", "definition": "The energy of the path's end less that of the reactants apart. It's negative where the step releases energy. The product is the minimum in which this path ends, and may not be the lowest.", "eV": {"r²SCAN+rVV10": -2.79, "rev-vdW-DF2": -2.39, "RPBE": -1.89}, "agreement": "The slab's 2 methods with dispersion agree on the sign, and span 0.40 eV, or 14% of r²SCAN+rVV10's value. RPBE, without dispersion, has the same sign as r²SCAN+rVV10.", "zero_point_term_to_add_eV": {"r²SCAN+rVV10": -0.03}}, {"quantity": "reaction energy to the lowest product found", "definition": "The energy of the same bond's splitting, to the lowest product of a separate search over sites and conformers, which a learned potential proposed and DFT relaxed. No path to that product was calculated. This case's series take this value. In it F65 is bonded to Nb53, Nb52 and Nb49; H66 is bonded to Nb50, Nb49 and Nb54.", "eV": {"r²SCAN+rVV10": -3.3, "rev-vdW-DF2": -2.87, "RPBE": -2.38}, "agreement": "The slab's 2 methods with dispersion agree on the sign, and span 0.43 eV, or 13% of r²SCAN+rVV10's value. RPBE, without dispersion, has the same sign as r²SCAN+rVV10."}], "states": {"about": "All of these are r²SCAN+rVV10's, unless a key names another method. An atom's number is its place in the cell, and a bonded neighbour is any atom within about 1.3 times the sum of the covalent radii, which at a saddle can be a mere contact. Energies count from the surface before the step, with any arriving gas far away. Stiff vibrations are the harmonic ones above 1300 cm⁻¹, of the atoms around the reacting bonds alone. Where a molecule has no bound empty level, its LUMO is a state of its box. A d band's centre is taken from 10 eV below the Fermi level to 5 eV above. The dipole is the whole cell's, and is positive where its positive end is on top.", "in_order": [{"state": "the surface before the step", "is": "a minimum", "bonded_neighbours_Å": {"Nb49": "10 Nb at 2.77 to 3.29", "Nb54": "10 Nb at 2.77 to 3.29"}, "bader_charges_e": {"Nb49": -0.11, "Nb54": -0.11}, "work_function_eV": 4.67, "d_band_centres_from_the_fermi_level_eV": {"Nb49": 0.74, "Nb54": 0.74}, "dipole_e_Å": 0.04}, {"state": "the arriving gas", "is": "a molecule of HF", "lengths_Å": {"F65–H66": 0.92}, "stiff_vibrations_per_cm": [4095], "bonded_neighbours_Å": {"F65": "H66 0.92", "H66": "F65 0.92"}, "bader_charges_e": {"F65": -0.72, "H66": 0.72}, "homo_lumo_gap_eV": {"r²SCAN+rVV10": 9.73}}, {"state": "the adsorbed complex", "is": "a minimum off the path, the lowest that was found with the gas whole, which may lie at another site", "energy_eV": -0.42, "lengths_Å": {"F65–H66": 0.98, "F65–Nb50": 2.36, "H66–Nb50": 2.42}, "stiff_vibrations_per_cm": [2882], "bonded_neighbours_Å": {"Nb50": "F65 2.36, 10 Nb at 2.85 to 3.31", "F65": "H66 0.98, Nb50 2.36", "H66": "F65 0.98"}, "bader_charges_e": {"Nb50": 0.14, "F65": -0.79, "H66": 0.6, "sum over the atoms from the gas": -0.19}, "work_function_eV": 4.67, "dipole_e_Å": 0.03, "other_bonds_since_the_reactants": "Nb50–F65 formed"}, {"state": "the path's start", "is": "no minimum, but the point from which DFT's free relaxation began, as the potential's search placed it", "energy_eV": -0.15, "lengths_Å": {"F65–H66": 0.93, "Nb49–F65": 4.32, "Nb54–H66": 3.47}}, {"state": "the path's end", "is": "a minimum", "energy_eV": -2.79, "lengths_Å": {"F65–H66": 2.12, "Nb49–F65": 2.37, "Nb54–H66": 2.12}, "stiff_vibrations_per_cm": [1631], "bonded_neighbours_Å": {"Nb49": "H66 2.10, F65 2.37, 10 Nb at 2.76 to 3.32", "Nb54": "H66 2.12, F65 2.34, 10 Nb at 2.76 to 3.32", "F65": "Nb50 2.09, Nb54 2.34, Nb49 2.37", "H66": "Nb53 1.87, Nb49 2.10, Nb54 2.12"}, "bader_charges_e": {"Nb49": 0.32, "Nb54": 0.33, "F65": -0.79, "H66": -0.57, "sum over the atoms from the gas": -1.36}, "work_function_eV": 4.65, "dipole_e_Å": 0.05, "other_bonds_since_the_reactants": "Nb49–H66, Nb50–F65, Nb53–H66 and Nb54–F65 formed"}]}, "structures": {"about": "Positions in Å of the reacting groups and the atoms that hold them, with the vacuum along +z. The minima and saddles are r²SCAN+rVV10's. The slab is periodic in its plane, so two bonded atoms may be printed a cell apart.", "the path's start": "Nb49 3.82 5.37 12.91; Nb50 2.86 8.06 12.90; Nb53 6.65 5.38 12.90; Nb54 5.71 8.06 12.90; F65 4.80 6.96 16.81; H66 5.26 6.69 16.05", "the path's end": "Nb49 3.87 5.40 12.98; Nb50 2.63 8.22 12.91; Nb53 6.81 5.27 12.84; Nb54 5.71 7.99 12.99; F65 3.90 7.35 14.33; H66 5.58 6.12 13.97"}, "notes_on_the_results": {"doubts": ["The program warned of the electronic state or energy of the path's start (density in vacuum)."]}, "run_times": ["search for the step's paths with the learned potential PET-MAD and D3(BJ) (66 atoms): 538 s on 16 vCPUs (AMD EPYC).", "starts for a second search with the learned potential PET-MAD and D3(BJ) (66 atoms): 180 s on 8 vCPUs (AMD EPYC).", "searches for saddles and their ends with a learned potential, and not DFT (66 atoms): 28 s on one shared H100.", "r²SCAN+rVV10 relaxation, with the learned potential PET-MAD choosing the steps, 4 runs (64 to 66 atoms): 120 to 404 s each on 16 vCPUs (AMD EPYC, AMD EPYC 9R45, Intel Xeon 6975P-C, Intel Xeon Platinum 8488C).", "r²SCAN+rVV10 single point, with a search for lower electronic states, 6 runs (64 to 66 atoms): 895 to 2,872 s each on 16 vCPUs (AMD EPYC, Intel Xeon, Intel Xeon 6975P-C, Intel Xeon Platinum 8259CL).", "r²SCAN+rVV10 relaxation of a molecule in the DFT code, with the learned potential PET-MAD choosing the steps (2 atoms): 11 s on 8 vCPUs (AMD EPYC).", "r²SCAN+rVV10 single point of a molecule in the DFT code, with a search for lower electronic states (2 atoms): 17 s on 8 vCPUs (AMD EPYC).", "r²SCAN+rVV10 search for saddles and their ends in the DFT code, with the learned potential PET-MAD choosing the steps (66 atoms): 1,358 s on 16 vCPUs (Intel Xeon).", "rev-vdW-DF2 single point, with a search for lower electronic states, 2 runs (64 to 66 atoms): 404 to 651 s each on 16 vCPUs (AMD EPYC, AMD EPYC 9755).", "RPBE single point, with a search for lower electronic states, 2 runs (64 to 66 atoms): 455 to 494 s each on 16 vCPUs (AMD EPYC, Intel Xeon 6975P-C).", "rev-vdW-DF2 single point of a molecule in the DFT code, with a search for lower electronic states (2 atoms): 9 s on 8 vCPUs (AMD EPYC).", "RPBE single point of a molecule in the DFT code, with a search for lower electronic states (2 atoms): 6 s on 8 vCPUs (AMD EPYC).", "rev-vdW-DF2 single points on 2 structures in the DFT code, with a search for lower electronic states (66 atoms): 1,087 s on 16 vCPUs (Intel Xeon).", "RPBE single points on 2 structures in the DFT code, with a search for lower electronic states (66 atoms): 1,126 s on 16 vCPUs (Intel Xeon).", "r²SCAN+rVV10 force constants by finite differences in the DFT code, 3 runs (64 to 66 atoms): 418 to 1,377 s each on 16 vCPUs (AMD EPYC, Intel Xeon).", "r²SCAN+rVV10 force constants by finite differences in the DFT code (2 atoms): 25 s on 8 vCPUs (AMD EPYC)."]}